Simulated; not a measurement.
{"formula": "NaRuIrP2", "space_group": "I-4m2", "property": "relaxed structure and formation energy", "method": {"name": "r²SCAN", "program": "our DFT code", "known_error": "On compounds other than oxides and halides in our tests, it missed measured formation enthalpies by 0.06 eV per atom and volumes by 1.6% on average. Its competing phases and elements may have used any of our builds. Put on one zero, their energies agreed within 0.13 meV per atom in nine of ten, but about one magnetic run in fifty ended in another state."}, "notes": ["A learned potential took the relaxation's first steps, and DFT finished it. No distortion of lower symmetry was looked for, except any that an order of spins or orbitals brings, so the crystal may be unstable against one.", "The values with spin–orbit coupling rest on a further run, with no atom moved. All the others leave it out. In our tests on six compounds, our DFT code and VASP differed by 0.01 eV per atom on average in the coupling's effect on the formation energy.", "The hull is built from a list of measured and predicted phases of these elements, in the same method. Most of those were relaxed by a learned potential and then loosely by DFT, which in a few left the potential's cell as it was.", "In our tests the cohesive energies of 22 transition metals missed by 0.4 eV per atom on average, and a compound carries its elements' errors in proportion.", "The states at the Fermi level are averaged over about 0.1 eV.", "The formation energy is relative to bcc Na, hcp Ru, fcc Ir and black P (measured enthalpies usually start from red P or else from white P, which lies higher).", "Our list of phases has no other structure of this formula, so none was compared."], "values": {"formation_energy_eV_per_atom": -0.695, "energy_above_hull_meV_per_atom": 0, "cohesive_energy_eV_per_atom": 4.95, "band_gap_eV": 0.0, "states_at_fermi_level_per_eV_per_atom": 0.24, "unenhanced_sommerfeld_coefficient_mJ_per_K2_per_mol_of_atoms": 0.57, "density_g_per_cm3": 8.01, "volume_Å3_per_atom": 15.69, "magnetic_order": "none", "formation_energy_with_spin_orbit_eV_per_atom": -0.683, "band_gap_with_spin_orbit_eV": 0.0, "states_at_fermi_level_with_spin_orbit_per_eV_per_atom": 0.25, "dimensions_of_bonding": 3, "is_polar": false, "nearest_neighbours_Å": {"Ir–P": 2.33, "Ru–P": 2.33, "Na–P": 3.1}, "neighbours": {"Na": "8 P at 3.10 Å [2 more P at 3.63 Å]", "Ru": "4 P at 2.33 Å and 4 Ir at 2.83 Å [RuP₄ tetrahedron, angles 105 to 119°]", "Ir": "4 P at 2.33 Å and 4 Ru at 2.83 Å [IrP₄ tetrahedron, angles 105 to 119°]", "P": "2 Ru at 2.33 Å, 2 Ir at 2.33 Å, 1 P at 2.51 Å and 4 Na at 3.10 Å"}, "shortest_distances_of_other_pairs_Å": {"Na–Ru": 3.16, "Na–Ir": 3.16}, "lowest_mixture_of_other_formulas": [{"formula": "NaRu2P2", "space_group": "I4/mmm", "share_of_atoms": 0.444, "formation_energy_eV_per_atom": -0.704, "structure_is_by_analogy": true}, {"formula": "Na4Ir8P7", "space_group": "P2_1/m", "share_of_atoms": 0.422, "formation_energy_eV_per_atom": -0.646, "structure_is_by_analogy": true}, {"formula": "IrP2", "space_group": "P2_1/c", "share_of_atoms": 0.067, "formation_energy_eV_per_atom": -0.829, "structure_is_from": "the Materials Project"}, {"formula": "NaRuP", "space_group": "P4/nmm", "share_of_atoms": 0.067, "formation_energy_eV_per_atom": -0.688, "structure_is_from": "Alexandria"}], "energy_above_that_mixture_meV_per_atom": -8}, "structure": {"cell": {"a": 4.008, "c": 9.766}, "sites": [["Na", "2a", 0, 0, 0], ["Ru", "2c", 0, 0.5, 0.25], ["Ir", "2d", 0, 0.5, 0.75], ["P", "4e", 0, 0, 0.3716]], "relaxed_in": "r²SCAN", "before_relaxation": {"source": "a calculated one from the Alexandria database", "space_group": "I-4m2", "cell": {"a": 4.029, "c": 10.164}, "sites": [["Na", "2a", 0, 0, 0], ["Ru", "2c", 0, 0.5, 0.25], ["Ir", "2d", 0, 0.5, 0.75], ["P", "4e", 0, 0, 0.3682]]}}, "notes_on_the_results": {"notes": ["Through its 8 P, Na shares faces with 4 Na, edges with 4 Na, 4 Ru and 4 Ir, and corners with 8 Ru and 8 Ir. Through its 4 P, Ru shares edges with 4 Na and 4 Ir, and corners with 8 Na and 4 Ru (Ru–P–Ru 119°). Through its 4 P, Ir shares edges with 4 Na and 4 Ru, and corners with 8 Na and 4 Ir (Ir–P–Ir 119°).", "The relaxed crystal is itself among the listed phases, one from OQMD.", "No lower state came from starting with parallel spins.", "Its electrons could fill whole bands, but these overlap the next by at least 1.93 eV."]}, "run_times": {"relaxation_and_ground_state": ["The learned potential PET-MAD, first guess at the structure, which DFT may not use (5 atoms): 20 s on 4 vCPUs (AMD EPYC).", "Our DFT code, r²SCAN single point, 5 runs (5 atoms): from 8 s (400 k-points, light settings) to 14 s (1,125 k-points) on 4 vCPUs (Intel Xeon), summing to 53 s.", "Our DFT code, r²SCAN relaxation, 2 runs (5 atoms): 22 s (512 k-points, 7 steps) and 30 s (1,125 k-points, 6 steps) on 4 vCPUs (Intel Xeon).", "Our DFT code, r²SCAN single point with band energies (5 atoms, 576 k-points, bands at 284 k-points): 21 s on 4 vCPUs (Intel Xeon).", "Our DFT code, r²SCAN single point with density of states (5 atoms, 243 k-points, 1,944-point k-mesh for the density of states): 16 s on 4 vCPUs (Intel Xeon).", "Our DFT code, r²SCAN+SOC single point with density of states (5 atoms, 243 k-points, 1,944-point k-mesh for the density of states): 13 s on 16 vCPUs (Intel Xeon).", "Together these used 14 vCPU-minutes."]}}